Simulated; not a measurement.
{"material": "LaCu₂ on AlGaN₂(10-10)", "family": "contacts to nitride semiconductors", "design": {"semiconductor": "AlGaN2", "face": "(10-10)", "contact": "LaCu2"}, "name": "LaCu₂ on AlGaN₂(10-10)", "semiconductor": "AlGaN2", "semiconductor_face": "(10-10)", "contact": "LaCu2", "contact_structure": "relaxed from COD 1524225", "contact_space_group": "P6/mmm", "spin": "none, so any magnetic order is left out", "terminating_element": null, "segregated_element": null, "method": "Periodic cells of alternating semiconductor and contact, each with two interfaces and its own orientation of the contact, which takes the strain. The learned potential PET-MAD chose each cell's endings and arrangement. Our DFT code then relaxed all but the semiconductor's middle in r²SCAN (PAW, 480 eV). A barrier joins r²SCAN's Fermi level to the bulk's HSE06 band edges through the electrostatic potential in that middle, with spin–orbit coupling in the valence edge. It is the named face's, and the interface energy is the mean of that face's and the opposite one's. The interface energy is against the bulk semiconductor and the strained contact, whose strain energy is the learned potential's, at the chemical potentials given, which are in the middle of any range that is left free, and against the pure element for any added atoms. That with no reservoir has each cell at the potentials that favour it least, of those that the two crystals allow with the difference between the two mixed elements held as given. A relaxation has settled once its forces are under 0.12 eV/Å and the next step promises under 0.03 eV, or once they are under 0.35 eV/Å and two steps have gained under 0.03 eV.", "check_against_measurements": {"summary": "This method failed its comparison with measurements on such contacts. Against published electron barriers of 13 contacts on GaN and AlN, it was 1.16 eV off (root mean square), though studies of n-type and p-type layers differ by more than that among themselves. Within one study, the difference between two contacts was 1.00 eV off, which is worse than the 0.42 eV of predicting none. AlGaN₂, BN, most compounds and interface energies are unchecked. That comparison came before the search was made to favour stoichiometric faces, and a rerun of most of its cases was still worse than predicting none. The calculated gaps of GaN and AlN are 3.15 and 5.61 eV, against a measured 3.43 (Liu et al., MRS Proceedings) and 6.02 (Physical Review B 82, 075208, 2010). So these values are this method's, and aren't known to be a real contact's.", "properties": {}}, "notes": ["this face is nonpolar, but the ordered crystal's two sides differ, so the barrier is one side's, and is rough, as the potential's slope in the semiconductor's middle is followed in a straight line to the face", "every interface is clean and at 0 K; the search lets the outer 3 to 4 Å of each crystal mix, which for a reactive metal can take up most or all of the contact, as that may be only 11 Å thick", "the search is short and can miss the lowest arrangement, and the barriers have no image lowering or band bending", "the k-mesh is shifted to leave out the zone's centre, so states at a band's very edge aren't sampled; a negative barrier means that the Fermi level lies in the band, and its size is rough", "VASP supplied the band edges' small steps from the k-mesh to the true extrema, and the spin–orbit shift", "the two mixed elements' chemical potentials differ as the energies of formation of AlN and GaN do, or as nearly as the contact allows", "in choosing the cells, any more or less N than a stoichiometric face has was priced at whichever end of the semiconductor's range of chemical potentials favours it least", "AlGaN₂ is an ordered crystal, which stands for the alloy with equal parts"], "caution": "Some of these results are doubtful; see the notes after them.", "electron_barrier_eV": 2.02, "hole_barrier_eV": 2.16, "hse06_band_gap_eV": 4.18, "interface_energy_J_per_m2": 0.4, "interface_energy_with_no_reservoir_J_per_m2": 0.65, "values_are": "means over the cells", "cells_without_a_result": 0, "barrier_standard_error_eV": 0.19, "barrier_standard_error_is": "from the 0.27 eV by which such a contact's cells usually scatter", "chemical_potentials_against_the_elements_eV": {"Al": -2.6, "Ga": -0.65, "N": -0.65, "La": -0.3, "Cu": -0.15}, "cells": [{"contact_face": "(10-11)", "contact_strains_percent": [-2.5, -5.0], "area_angstrom2": 64.1, "formula": "Al36Cu24Ga41La15N79", "electron_barrier_eV": 1.9, "hole_barrier_eV": 2.29, "interface_energy_J_per_m2": 0.3, "rough_electron_barrier_at_the_opposite_face_eV": 1.97, "k_mesh": [4, 4, 1], "largest_force_eV_per_angstrom": 0.081, "relaxation_settled": true, "thickest_mixed_layer_angstrom": 0.4, "contact_atoms": 39, "contact_atoms_over_3.6_angstrom_from_the_semiconductors": 23, "structure_from_the_learned_potential": {"lattice_angstrom": [[6.291, 5.098, 0.0], [-6.291, 5.098, 0.0], [-0.435, -0.38, 39.269]], "species": ["La", "La", "La", "Cu", "Cu", "Cu", "Cu", "Cu", "N", "Cu", "La", "La", "La", "Ga", "Ga", "Ga", "Ga", "N", "Ga", "N", "N", "N", "N", "N", "Al", "N", "N", "Al", "Al", "Al", "Ga", "N", "Ga", "N", "Ga", "Ga", "N", "N", "N", "Al", "N", "Al", "Al", "N", "N", "Al", "N", "N", "N", "N", "Ga", "Ga", "Ga", "Ga", "Al", "N", "Al", "N", "Al", "N", "Al", "N", "Ga", "N", "Ga", "N", "Ga", "N", "Ga", "N", "Al", "N", "Al", "N", "Al", "N", "Al", "N", "Ga", "N", "Ga", "N", "Ga", "N", "Ga", "N", "Al", "N", "Al", "N", "Al", "N", "Al", "N", "Ga", "N", "Ga", "N", "Ga", "N", "Ga", "N", "Al", "N", "Al", "N", "Al", "N", "Al", "N", "Ga", "N", "Ga", "N", "Ga", "N", "Ga", "N", "Al", "N", "Al", "N", "Al", "N", "Al", "N", "Ga", "N", "Ga", "N", "Ga", "N", "Ga", "N", "Al", "Al", "Al", "Al", "N", "N", "N", "N", "N", "N", "N", "N", "Ga", "Ga", "Ga", "Ga", "Al", "Al", "Al", "Al", "N", "N", "N", "N", "N", "N", "N", "N", "Ga", "Ga", "Ga", "Ga", "La", "La", "La", "N", "N", "Cu", "Cu", "Cu", "Cu", "Cu", "Cu", "La", "La", "La", "Cu", "Cu", "Cu", "Cu", "Cu", "Cu", "La", "La", "La", "Cu", "Cu", "Cu", "Cu", "Cu", "Cu"], "cartesian_positions_angstrom": [[1.501, 2.718, -18.276], [-2.758, 2.753, -17.613], [-0.53, 7.813, -17.399], [-0.492, 4.615, -17.277], [3.444, 4.656, -17.174], [-4.722, 5.358, -16.544], [-0.019, 2.577, -15.785], [2.624, 2.572, -15.648], [-0.328, 7.675, -15.065], [1.615, 8.373, -15.062], [-1.774, 5.227, -14.706], [1.572, 5.304, -14.748], [4.988, 4.905, -14.66], [-4.689, 5.507, -14.112], [-3.087, 2.539, -13.293], [-0.272, 2.603, -13.226], [0.138, 7.487, -13.162], [3.246, 5.701, -13.161], [-3.326, 7.768, -13.186], [-0.013, 5.617, -13.076], [0.078, 0.697, -13.02], [-3.166, 5.859, -12.994], [-0.013, 8.324, -11.454], [-3.137, 3.215, -11.423], [3.156, 5.15, -11.369], [-0.011, 3.197, -11.38], [3.13, 3.254, -11.37], [0.001, 5.08, -11.314], [0.02, 10.23, -11.296], [-3.142, 5.113, -11.292], [1.584, 7.642, -10.468], [1.578, 5.69, -10.439], [1.56, 2.53, -10.448], [4.722, 5.679, -10.424], [-1.585, 2.538, -10.443], [-1.586, 7.633, -10.473], [-1.567, 5.679, -10.41], [-4.71, 5.668, -10.384], [1.569, 8.303, -8.656], [1.579, 5.108, -8.621], [1.568, 3.212, -8.644], [4.717, 5.103, -8.612], [-1.57, 5.106, -8.599], [-1.569, 8.305, -8.662], [-1.579, 3.211, -8.638], [-4.717, 5.101, -8.586], [3.146, 5.677, -7.715], [0.007, 5.678, -7.715], [-0.005, 0.58, -7.706], [-3.144, 5.68, -7.704], [3.142, 7.64, -7.719], [-3.145, 7.645, -7.726], [-0.002, 7.639, -7.727], [-0.002, 2.546, -7.718], [0.002, 5.107, -5.895], [-0.001, 3.212, -5.908], [-3.144, 5.106, -5.889], [-3.147, 3.211, -5.91], [3.146, 5.106, -5.895], [3.146, 3.211, -5.913], [-0.001, 0.008, -5.891], [-0.0, 8.307, -5.914], [-1.573, 2.55, -4.994], [4.718, 5.681, -4.994], [1.573, 7.647, -4.994], [1.573, 5.681, -4.994], [1.573, 2.55, -4.994], [-4.718, 5.681, -4.994], [-1.573, 7.647, -4.994], [-1.573, 5.681, -4.994], [1.573, 5.109, -3.178], [1.573, 3.217, -3.178], [-1.573, 5.109, -3.178], [-1.573, 3.217, -3.178], [4.718, 5.109, -3.178], [-1.573, 8.314, -3.178], [-4.718, 5.109, -3.178], [1.573, 8.314, -3.178], [0.0, 2.55, -2.27], [0.0, 0.584, -2.27], [-3.145, 2.55, -2.27], [3.145, 5.681, -2.27], [3.145, 2.55, -2.27], [-3.145, 5.681, -2.27], [0.0, 7.647, -2.27], [0.0, 5.681, -2.27], [3.145, 5.109, -0.454], [3.145, 3.217, -0.454], [0.0, 5.109, -0.454], [0.0, 3.217, -0.454], [0.0, 0.012, -0.454], [0.0, 8.314, -0.454], [-3.145, 5.109, -0.454], [-3.145, 3.217, -0.454], [1.573, 2.55, 0.454], [-4.718, 5.681, 0.454], [-1.573, 2.55, 0.454], [4.718, 5.681, 0.454], [-1.573, 7.647, 0.454], [-1.573, 5.681, 0.454], [1.573, 7.647, 0.454], [1.573, 5.681, 0.454], [4.718, 5.109, 2.27], [-1.573, 8.314, 2.27], [1.573, 5.109, 2.27], [1.573, 3.217, 2.27], [-4.718, 5.109, 2.27], [1.573, 8.314, 2.27], [-1.573, 5.109, 2.27], [-1.573, 3.217, 2.27], [3.145, 2.55, 3.178], [-3.145, 5.681, 3.178], [0.0, 2.55, 3.178], [0.0, 0.584, 3.178], [0.0, 7.647, 3.178], [0.0, 5.681, 3.178], [-3.145, 2.55, 3.178], [3.145, 5.681, 3.178], [0.0, 0.012, 4.994], [0.0, 8.314, 4.994], [3.145, 5.109, 4.994], [3.145, 3.217, 4.994], [-3.145, 5.109, 4.994], [-3.145, 3.217, 4.994], [0.0, 5.109, 4.994], [0.0, 3.217, 4.994], [-1.573, 7.654, 5.9], [-1.574, 5.688, 5.887], [1.573, 2.556, 5.899], [-4.718, 5.689, 5.887], [1.575, 7.651, 5.906], [1.576, 5.688, 5.9], [-1.574, 2.553, 5.907], [4.714, 5.688, 5.9], [-1.575, 5.11, 7.675], [-4.714, 5.11, 7.675], [1.585, 5.116, 7.701], [4.708, 5.116, 7.702], [-1.572, 8.321, 7.736], [1.573, 3.223, 7.734], [-1.579, 3.215, 7.754], [1.579, 8.312, 7.754], [-0.008, 5.696, 8.562], [0.009, 0.599, 8.562], [-3.145, 5.698, 8.566], [3.146, 5.672, 8.639], [-3.145, 7.668, 8.642], [0.006, 2.558, 8.642], [-0.005, 7.656, 8.642], [3.146, 7.628, 8.675], [-3.144, 5.084, 10.312], [-0.018, 5.111, 10.318], [0.021, 10.209, 10.318], [3.147, 5.115, 10.47], [3.146, 3.205, 10.502], [0.035, 3.223, 10.518], [-0.033, 8.321, 10.517], [-3.144, 3.207, 10.552], [4.768, 5.714, 11.269], [1.525, 5.715, 11.269], [-4.712, 5.615, 11.281], [-1.578, 5.616, 11.279], [-1.604, 7.569, 11.427], [1.607, 2.473, 11.43], [-1.531, 2.567, 11.458], [1.534, 7.664, 11.458], [-3.145, 4.929, 13.253], [0.55, 5.029, 13.282], [5.748, 5.029, 13.281], [1.467, 8.16, 13.401], [-1.461, 3.063, 13.4], [3.144, 7.044, 13.868], [-1.355, 7.329, 13.881], [1.378, 2.243, 13.879], [3.186, 5.817, 15.978], [-1.109, 5.934, 15.938], [-5.176, 5.94, 15.889], [1.07, 7.924, 15.77], [-1.073, 2.846, 15.76], [3.177, 2.972, 16.008], [5.362, 5.045, 16.945], [1.02, 5.004, 16.895], [-3.188, 4.968, 16.905], [1.006, 2.419, 17.942], [-3.166, 2.526, 18.042], [-0.978, 7.638, 18.068], [-1.088, 4.665, 18.986], [-5.248, 4.57, 19.181], [3.231, 4.629, 19.076], [-1.117, 1.616, 19.075], [1.082, 6.718, 19.064], [-3.1, 6.69, 18.946], [1.058, 5.374, 21.125], [-3.093, 5.391, 21.354], [5.218, 5.428, 21.532]]}, "structure_relaxed_in_r2scan": {"lattice_angstrom": [[6.291, 5.098, 0.0], [-6.291, 5.098, 0.0], [-0.478, -0.334, 39.36]], "species": ["La", "La", "La", "Cu", "Cu", "Cu", "Cu", "Cu", "N", "Cu", "La", "La", "La", "Ga", "Ga", "Ga", "Ga", "N", "Ga", "N", "N", "N", "N", "N", "Al", "N", "N", "Al", "Al", "Al", "Ga", "N", "Ga", "N", "Ga", "Ga", "N", "N", "N", "Al", "N", "Al", "Al", "N", "N", "Al", "N", "N", "N", "N", "Ga", "Ga", "Ga", "Ga", "Al", "N", "Al", "N", "Al", "N", "Al", "N", "Ga", "N", "Ga", "N", "Ga", "N", "Ga", "N", "Al", "N", "Al", "N", "Al", "N", "Al", "N", "Ga", "N", "Ga", "N", "Ga", "N", "Ga", "N", "Al", "N", "Al", "N", "Al", "N", "Al", "N", "Ga", "N", "Ga", "N", "Ga", "N", "Ga", "N", "Al", "N", "Al", "N", "Al", "N", "Al", "N", "Ga", "N", "Ga", "N", "Ga", "N", "Ga", "N", "Al", "N", "Al", "N", "Al", "N", "Al", "N", "Ga", "N", "Ga", "N", "Ga", "N", "Ga", "N", "Al", "Al", "Al", "Al", "N", "N", "N", "N", "N", "N", "N", "N", "Ga", "Ga", "Ga", "Ga", "Al", "Al", "Al", "Al", "N", "N", "N", "N", "N", "N", "N", "N", "Ga", "Ga", "Ga", "Ga", "La", "La", "La", "N", "N", "Cu", "Cu", "Cu", "Cu", "Cu", "Cu", "La", "La", "La", "Cu", "Cu", "Cu", "Cu", "Cu", "Cu", "La", "La", "La", "Cu", "Cu", "Cu", "Cu", "Cu", "Cu"], "cartesian_positions_angstrom": [[1.539, 2.726, -18.288], [-2.699, 2.756, -17.651], [-0.471, 7.832, -17.396], [-0.436, 4.626, -17.256], [3.477, 4.695, -17.196], [-4.666, 5.36, -16.585], [0.047, 2.556, -15.792], [2.69, 2.607, -15.661], [-0.28, 7.73, -15.072], [1.648, 8.4, -15.048], [-1.776, 5.323, -14.692], [1.585, 5.27, -14.672], [4.971, 4.913, -14.648], [-4.714, 5.612, -14.169], [-3.117, 2.536, -13.269], [-0.228, 2.631, -13.255], [0.186, 7.52, -13.175], [3.258, 5.7, -13.123], [-3.25, 7.784, -13.199], [-0.047, 5.652, -13.062], [0.053, 0.69, -13.032], [-3.209, 5.849, -12.995], [-0.011, 8.327, -11.434], [-3.142, 3.22, -11.397], [3.157, 5.145, -11.351], [-0.012, 3.206, -11.376], [3.128, 3.253, -11.355], [-0.01, 5.089, -11.314], [0.013, 10.233, -11.309], [-3.157, 5.115, -11.299], [1.578, 7.646, -10.471], [1.572, 5.695, -10.425], [1.558, 2.537, -10.462], [4.724, 5.687, -10.408], [-1.581, 2.544, -10.456], [-1.584, 7.638, -10.48], [-1.578, 5.686, -10.404], [-4.72, 5.678, -10.379], [1.568, 8.307, -8.644], [1.574, 5.109, -8.622], [1.567, 3.213, -8.638], [4.717, 5.106, -8.614], [-1.576, 5.109, -8.606], [-1.569, 8.307, -8.652], [-1.577, 3.213, -8.632], [-4.721, 5.106, -8.593], [3.144, 5.679, -7.709], [0.001, 5.68, -7.708], [-0.005, 0.583, -7.699], [-3.146, 5.683, -7.698], [3.142, 7.641, -7.725], [-3.146, 7.646, -7.731], [-0.003, 7.64, -7.728], [-0.002, 2.546, -7.723], [0.001, 5.106, -5.899], [-0.0, 3.212, -5.903], [-3.145, 5.106, -5.894], [-3.147, 3.21, -5.906], [3.145, 5.106, -5.9], [3.146, 3.211, -5.908], [-0.002, 0.008, -5.895], [-0.0, 8.307, -5.908], [-1.573, 2.55, -4.994], [4.718, 5.681, -4.994], [1.573, 7.647, -4.994], [1.573, 5.681, -4.994], [1.573, 2.55, -4.994], [-4.718, 5.681, -4.994], [-1.573, 7.647, -4.994], [-1.573, 5.681, -4.994], [1.573, 5.109, -3.178], [1.573, 3.217, -3.178], [-1.573, 5.109, -3.178], [-1.573, 3.217, -3.178], [4.718, 5.109, -3.178], [-1.573, 8.314, -3.178], [-4.718, 5.109, -3.178], [1.573, 8.314, -3.178], [0.0, 2.55, -2.27], [0.0, 0.584, -2.27], [-3.145, 2.55, -2.27], [3.145, 5.681, -2.27], [3.145, 2.55, -2.27], [-3.145, 5.681, -2.27], [0.0, 7.647, -2.27], [0.0, 5.681, -2.27], [3.145, 5.109, -0.454], [3.145, 3.217, -0.454], [0.0, 5.109, -0.454], [0.0, 3.217, -0.454], [0.0, 0.012, -0.454], [0.0, 8.314, -0.454], [-3.145, 5.109, -0.454], [-3.145, 3.217, -0.454], [1.573, 2.55, 0.454], [-4.718, 5.681, 0.454], [-1.573, 2.55, 0.454], [4.718, 5.681, 0.454], [-1.573, 7.647, 0.454], [-1.573, 5.681, 0.454], [1.573, 7.647, 0.454], [1.573, 5.681, 0.454], [4.718, 5.109, 2.27], [-1.573, 8.314, 2.27], [1.573, 5.109, 2.27], [1.573, 3.217, 2.27], [-4.718, 5.109, 2.27], [1.573, 8.314, 2.27], [-1.573, 5.109, 2.27], [-1.573, 3.217, 2.27], [3.145, 2.55, 3.178], [-3.145, 5.681, 3.178], [0.0, 2.55, 3.178], [0.0, 0.584, 3.178], [0.0, 7.647, 3.178], [0.0, 5.681, 3.178], [-3.145, 2.55, 3.178], [3.145, 5.681, 3.178], [0.0, 0.012, 4.994], [0.0, 8.314, 4.994], [3.145, 5.109, 4.994], [3.145, 3.217, 4.994], [-3.145, 5.109, 4.994], [-3.145, 3.217, 4.994], [0.0, 5.109, 4.994], [0.0, 3.217, 4.994], [-1.573, 7.653, 5.909], [-1.573, 5.689, 5.879], [1.573, 2.556, 5.909], [-4.718, 5.689, 5.879], [1.575, 7.649, 5.916], [1.576, 5.688, 5.893], [-1.575, 2.552, 5.916], [4.715, 5.688, 5.893], [-1.574, 5.112, 7.679], [-4.717, 5.111, 7.678], [1.584, 5.118, 7.707], [4.706, 5.118, 7.706], [-1.575, 8.321, 7.727], [1.574, 3.224, 7.727], [-1.58, 3.215, 7.747], [1.58, 8.313, 7.747], [-0.007, 5.7, 8.556], [0.007, 0.604, 8.552], [-3.146, 5.702, 8.548], [3.145, 5.681, 8.63], [-3.146, 7.67, 8.658], [0.009, 2.561, 8.653], [-0.009, 7.657, 8.652], [3.145, 7.634, 8.69], [-3.146, 5.108, 10.313], [-0.03, 5.117, 10.332], [0.03, 10.214, 10.325], [3.145, 5.11, 10.476], [3.144, 3.207, 10.49], [0.032, 3.228, 10.489], [-0.032, 8.326, 10.486], [-3.145, 3.219, 10.547], [4.766, 5.714, 11.26], [1.526, 5.713, 11.263], [-4.707, 5.627, 11.267], [-1.586, 5.63, 11.269], [-1.606, 7.593, 11.466], [1.604, 2.49, 11.463], [-1.522, 2.568, 11.455], [1.521, 7.665, 11.455], [-3.134, 4.885, 13.25], [0.62, 5.018, 13.305], [5.695, 5.019, 13.29], [1.437, 8.133, 13.383], [-1.441, 3.043, 13.383], [3.144, 7.03, 13.885], [-1.206, 7.297, 13.869], [1.251, 2.205, 13.879], [3.164, 5.774, 15.957], [-1.078, 5.904, 15.949], [-5.186, 5.912, 15.923], [1.094, 7.916, 15.798], [-1.092, 2.801, 15.795], [3.187, 2.888, 15.937], [5.324, 4.997, 16.953], [1.036, 4.977, 16.953], [-3.161, 4.954, 16.926], [1.035, 2.478, 17.972], [-3.172, 2.493, 18.043], [-0.984, 7.622, 18.066], [-1.095, 4.7, 18.998], [-5.244, 4.596, 19.143], [3.244, 4.678, 19.062], [-1.079, 1.638, 19.079], [1.066, 6.738, 19.144], [-3.111, 6.713, 18.985], [1.054, 5.445, 21.24], [-3.087, 5.456, 21.372], [5.214, 5.506, 21.574]]}}, {"contact_face": "(10-11)", "contact_strains_percent": [-2.5, -5.0], "area_angstrom2": 64.1, "formula": "Al36Cu24Ga40La16N77", "electron_barrier_eV": 2.15, "hole_barrier_eV": 2.04, "interface_energy_J_per_m2": 0.5, "rough_electron_barrier_at_the_opposite_face_eV": 1.76, "k_mesh": [4, 4, 1], "largest_force_eV_per_angstrom": 0.077, "relaxation_settled": true, "thickest_mixed_layer_angstrom": 1.7, "contact_atoms": 40, "contact_atoms_over_3.6_angstrom_from_the_semiconductors": 25, "structure_from_the_learned_potential": {"lattice_angstrom": [[6.291, 5.098, 0.0], [-6.291, 5.098, 0.0], [-0.655, -1.053, 39.719]], "species": ["La", "La", "La", "Cu", "Cu", "Cu", "Cu", "Cu", "La", "La", "La", "Ga", "Cu", "N", "Ga", "Ga", "Ga", "N", "N", "N", "La", "Al", "Al", "N", "N", "N", "Al", "Al", "N", "N", "N", "Ga", "Ga", "N", "N", "Ga", "Ga", "Al", "N", "N", "Al", "Al", "Al", "N", "N", "N", "N", "N", "N", "Ga", "Ga", "Ga", "Ga", "Al", "N", "Al", "N", "Al", "N", "Al", "N", "Ga", "N", "Ga", "N", "Ga", "N", "Ga", "N", "Al", "N", "Al", "N", "Al", "N", "Al", "N", "Ga", "N", "Ga", "N", "Ga", "N", "Ga", "N", "Al", "N", "Al", "N", "Al", "N", "Al", "N", "Ga", "N", "Ga", "N", "Ga", "N", "Ga", "N", "Al", "N", "Al", "N", "Al", "N", "Al", "N", "Ga", "N", "Ga", "N", "Ga", "N", "Ga", "N", "Al", "N", "Al", "N", "Al", "N", "Al", "N", "Ga", "N", "Ga", "N", "Ga", "N", "Ga", "N", "Al", "Al", "Al", "Al", "N", "N", "N", "N", "N", "N", "N", "N", "Ga", "Ga", "Ga", "Ga", "Al", "Al", "Al", "Al", "N", "N", "N", "N", "N", "N", "N", "N", "Ga", "Ga", "Ga", "Ga", "La", "La", "La", "N", "Cu", "Cu", "Cu", "Cu", "Cu", "Cu", "La", "La", "La", "Cu", "Cu", "Cu", "Cu", "Cu", "Cu", "La", "La", "La", "Cu", "Cu", "Cu", "Cu", "Cu", "Cu"], "cartesian_positions_angstrom": [[-2.775, 3.554, -18.137], [1.523, 3.6, -17.886], [-0.572, 8.63, -17.874], [-0.58, 1.536, -17.558], [-2.741, 6.612, -17.445], [1.481, 6.461, -17.267], [1.714, 8.26, -15.703], [3.441, 3.195, -15.598], [-1.082, 5.484, -15.134], [4.129, 6.244, -14.931], [-4.834, 5.947, -14.817], [-0.665, 8.77, -14.736], [1.82, 4.316, -14.06], [-0.129, 10.154, -13.412], [-2.701, 3.717, -13.398], [-0.131, 3.158, -13.273], [-2.726, 7.63, -13.204], [2.983, 5.672, -13.18], [0.063, 5.214, -13.162], [-3.053, 5.658, -13.15], [1.164, 7.269, -13.041], [-0.048, 10.092, -11.48], [3.15, 5.073, -11.422], [-3.172, 3.284, -11.431], [3.2, 3.158, -11.405], [-0.019, 3.155, -11.328], [-3.162, 5.189, -11.287], [-0.022, 5.025, -11.254], [0.052, 8.245, -11.212], [4.705, 5.644, -10.511], [-4.779, 5.665, -10.49], [-1.614, 2.492, -10.496], [1.577, 2.506, -10.494], [1.586, 5.688, -10.454], [-1.571, 5.672, -10.404], [-1.532, 7.627, -10.396], [1.608, 7.671, -10.273], [4.72, 5.102, -8.654], [1.58, 3.197, -8.674], [-1.587, 3.186, -8.668], [-4.738, 5.125, -8.628], [1.583, 5.089, -8.62], [-1.581, 5.083, -8.6], [-1.58, 8.308, -8.604], [1.599, 8.331, -8.532], [3.151, 5.674, -7.729], [-0.012, 0.587, -7.732], [-3.156, 5.682, -7.725], [0.004, 5.67, -7.721], [-0.001, 2.546, -7.744], [-3.153, 7.644, -7.714], [-0.012, 7.639, -7.688], [3.176, 7.632, -7.678], [0.002, 5.1, -5.894], [-0.0, 3.206, -5.923], [-3.148, 5.11, -5.895], [-3.138, 3.216, -5.889], [3.148, 5.103, -5.898], [3.141, 3.211, -5.905], [-0.002, 0.015, -5.901], [-0.001, 8.314, -5.895], [-1.573, 2.55, -4.994], [4.718, 5.681, -4.994], [1.573, 7.647, -4.994], [1.573, 5.681, -4.994], [1.573, 2.55, -4.994], [-4.718, 5.681, -4.994], [-1.573, 7.647, -4.994], [-1.573, 5.681, -4.994], [1.573, 5.109, -3.178], [1.573, 3.217, -3.178], [-1.573, 5.109, -3.178], [-1.573, 3.217, -3.178], [4.718, 5.109, -3.178], [-1.573, 8.314, -3.178], [-4.718, 5.109, -3.178], [1.573, 8.314, -3.178], [0.0, 2.55, -2.27], [0.0, 0.584, -2.27], [-3.145, 2.55, -2.27], [3.145, 5.681, -2.27], [3.145, 2.55, -2.27], [-3.145, 5.681, -2.27], [0.0, 7.647, -2.27], [0.0, 5.681, -2.27], [3.145, 5.109, -0.454], [3.145, 3.217, -0.454], [0.0, 5.109, -0.454], [0.0, 3.217, -0.454], [0.0, 0.012, -0.454], [0.0, 8.314, -0.454], [-3.145, 5.109, -0.454], [-3.145, 3.217, -0.454], [1.573, 2.55, 0.454], [-4.718, 5.681, 0.454], [-1.573, 2.55, 0.454], [4.718, 5.681, 0.454], [-1.573, 7.647, 0.454], [-1.573, 5.681, 0.454], [1.573, 7.647, 0.454], [1.573, 5.681, 0.454], [4.718, 5.109, 2.27], [-1.573, 8.314, 2.27], [1.573, 5.109, 2.27], [1.573, 3.217, 2.27], [-4.718, 5.109, 2.27], [1.573, 8.314, 2.27], [-1.573, 5.109, 2.27], [-1.573, 3.217, 2.27], [3.145, 2.55, 3.178], [-3.145, 5.681, 3.178], [0.0, 2.55, 3.178], [0.0, 0.584, 3.178], [0.0, 7.647, 3.178], [0.0, 5.681, 3.178], [-3.145, 2.55, 3.178], [3.145, 5.681, 3.178], [0.0, 0.012, 4.994], [0.0, 8.314, 4.994], [3.145, 5.109, 4.994], [3.145, 3.217, 4.994], [-3.145, 5.109, 4.994], [-3.145, 3.217, 4.994], [0.0, 5.109, 4.994], [0.0, 3.217, 4.994], [-1.572, 7.648, 5.904], [-1.574, 5.686, 5.901], [1.572, 2.554, 5.905], [-4.717, 5.688, 5.896], [1.573, 7.653, 5.903], [1.572, 5.688, 5.89], [-1.572, 2.557, 5.904], [4.717, 5.689, 5.884], [4.716, 5.112, 7.673], [1.573, 5.111, 7.684], [-4.713, 5.116, 7.698], [-1.574, 5.114, 7.709], [1.572, 8.319, 7.737], [-1.572, 3.221, 7.737], [-1.573, 8.313, 7.743], [1.574, 3.216, 7.746], [-0.013, 0.602, 8.565], [3.148, 5.7, 8.565], [0.013, 5.688, 8.591], [-3.148, 5.677, 8.615], [0.007, 7.647, 8.645], [-3.144, 7.631, 8.648], [-0.006, 2.567, 8.654], [3.145, 7.67, 8.652], [3.152, 5.099, 10.314], [-0.027, 10.201, 10.319], [0.033, 5.137, 10.381], [-3.153, 5.12, 10.435], [3.146, 3.223, 10.502], [0.012, 8.32, 10.504], [-3.135, 3.218, 10.506], [-0.02, 3.239, 10.53], [-4.767, 5.713, 11.239], [-1.554, 5.726, 11.247], [4.712, 5.632, 11.304], [1.606, 5.684, 11.312], [-1.581, 2.481, 11.422], [1.582, 2.587, 11.459], [-1.566, 7.685, 11.47], [1.571, 7.671, 11.489], [3.062, 5.43, 13.261], [-5.793, 5.341, 13.307], [-1.029, 5.02, 13.401], [-1.663, 2.605, 13.469], [-3.646, 3.205, 13.697], [1.256, 3.102, 13.887], [-1.401, 8.12, 13.938], [-3.424, 4.795, 15.596], [0.9, 4.654, 15.758], [4.992, 4.574, 15.824], [-1.324, 2.588, 15.904], [0.856, 7.688, 16.171], [2.919, 2.548, 16.243], [-1.26, 5.554, 16.62], [-5.511, 5.575, 16.669], [2.944, 5.555, 16.701], [0.828, 2.177, 18.484], [-1.272, 7.28, 18.453], [2.935, 7.289, 18.439], [-3.344, 5.143, 18.975], [0.804, 5.133, 19.009], [5.014, 5.149, 19.006], [2.925, 3.007, 19.503], [0.815, 8.146, 19.395], [-1.256, 3.008, 19.448], [-5.453, 4.665, 21.309], [-1.269, 4.626, 21.343], [2.931, 4.641, 21.384]]}, "structure_relaxed_in_r2scan": {"lattice_angstrom": [[6.291, 5.098, 0.0], [-6.291, 5.098, 0.0], [-0.648, -1.028, 39.847]], "species": ["La", "La", "La", "Cu", "Cu", "Cu", "Cu", "Cu", "La", "La", "La", "Ga", "Cu", "N", "Ga", "Ga", "Ga", "N", "N", "N", "La", "Al", "Al", "N", "N", "N", "Al", "Al", "N", "N", "N", "Ga", "Ga", "N", "N", "Ga", "Ga", "Al", "N", "N", "Al", "Al", "Al", "N", "N", "N", "N", "N", "N", "Ga", "Ga", "Ga", "Ga", "Al", "N", "Al", "N", "Al", "N", "Al", "N", "Ga", "N", "Ga", "N", "Ga", "N", "Ga", "N", "Al", "N", "Al", "N", "Al", "N", "Al", "N", "Ga", "N", "Ga", "N", "Ga", "N", "Ga", "N", "Al", "N", "Al", "N", "Al", "N", "Al", "N", "Ga", "N", "Ga", "N", "Ga", "N", "Ga", "N", "Al", "N", "Al", "N", "Al", "N", "Al", "N", "Ga", "N", "Ga", "N", "Ga", "N", "Ga", "N", "Al", "N", "Al", "N", "Al", "N", "Al", "N", "Ga", "N", "Ga", "N", "Ga", "N", "Ga", "N", "Al", "Al", "Al", "Al", "N", "N", "N", "N", "N", "N", "N", "N", "Ga", "Ga", "Ga", "Ga", "Al", "Al", "Al", "Al", "N", "N", "N", "N", "N", "N", "N", "N", "Ga", "Ga", "Ga", "Ga", "La", "La", "La", "N", "Cu", "Cu", "Cu", "Cu", "Cu", "Cu", "La", "La", "La", "Cu", "Cu", "Cu", "Cu", "Cu", "Cu", "La", "La", "La", "Cu", "Cu", "Cu", "Cu", "Cu", "Cu"], "cartesian_positions_angstrom": [[-2.748, 3.433, -18.22], [1.453, 3.489, -17.96], [-0.583, 8.519, -17.886], [-0.596, 1.32, -17.546], [-2.777, 6.519, -17.447], [1.466, 6.369, -17.242], [1.712, 8.264, -15.769], [3.389, 3.205, -15.663], [-1.055, 5.599, -15.141], [4.12, 6.289, -14.908], [-4.865, 5.964, -14.796], [-0.711, 8.767, -14.682], [1.843, 4.301, -14.014], [-0.133, 10.173, -13.389], [-2.746, 3.775, -13.46], [-0.183, 3.205, -13.283], [-2.705, 7.675, -13.21], [2.991, 5.679, -13.159], [0.07, 5.207, -13.158], [-3.049, 5.702, -13.147], [1.162, 7.259, -13.029], [-0.05, 10.105, -11.472], [3.158, 5.087, -11.408], [-3.172, 3.303, -11.435], [3.208, 3.18, -11.388], [-0.018, 3.168, -11.324], [-3.159, 5.205, -11.302], [-0.02, 5.035, -11.252], [0.06, 8.268, -11.174], [4.707, 5.665, -10.489], [-4.77, 5.682, -10.477], [-1.619, 2.514, -10.512], [1.583, 2.522, -10.507], [1.587, 5.708, -10.444], [-1.572, 5.683, -10.397], [-1.529, 7.638, -10.4], [1.628, 7.699, -10.275], [4.722, 5.11, -8.656], [1.58, 3.208, -8.67], [-1.587, 3.196, -8.662], [-4.735, 5.135, -8.633], [1.584, 5.101, -8.628], [-1.582, 5.093, -8.606], [-1.578, 8.317, -8.592], [1.603, 8.341, -8.519], [3.151, 5.681, -7.721], [-0.01, 0.594, -7.726], [-3.154, 5.69, -7.718], [0.005, 5.677, -7.717], [0.0, 2.553, -7.752], [-3.153, 7.652, -7.718], [-0.01, 7.645, -7.694], [3.179, 7.639, -7.679], [0.002, 5.102, -5.9], [-0.0, 3.207, -5.921], [-3.149, 5.112, -5.9], [-3.137, 3.218, -5.882], [3.148, 5.104, -5.903], [3.141, 3.212, -5.9], [-0.002, 0.016, -5.907], [-0.001, 8.315, -5.89], [-1.573, 2.55, -4.994], [4.718, 5.681, -4.994], [1.573, 7.647, -4.994], [1.573, 5.681, -4.994], [1.573, 2.55, -4.994], [-4.718, 5.681, -4.994], [-1.573, 7.647, -4.994], [-1.573, 5.681, -4.994], [1.573, 5.109, -3.178], [1.573, 3.217, -3.178], [-1.573, 5.109, -3.178], [-1.573, 3.217, -3.178], [4.718, 5.109, -3.178], [-1.573, 8.314, -3.178], [-4.718, 5.109, -3.178], [1.573, 8.314, -3.178], [0.0, 2.55, -2.27], [0.0, 0.584, -2.27], [-3.145, 2.55, -2.27], [3.145, 5.681, -2.27], [3.145, 2.55, -2.27], [-3.145, 5.681, -2.27], [0.0, 7.647, -2.27], [0.0, 5.681, -2.27], [3.145, 5.109, -0.454], [3.145, 3.217, -0.454], [0.0, 5.109, -0.454], [0.0, 3.217, -0.454], [0.0, 0.012, -0.454], [0.0, 8.314, -0.454], [-3.145, 5.109, -0.454], [-3.145, 3.217, -0.454], [1.573, 2.55, 0.454], [-4.718, 5.681, 0.454], [-1.573, 2.55, 0.454], [4.718, 5.681, 0.454], [-1.573, 7.647, 0.454], [-1.573, 5.681, 0.454], [1.573, 7.647, 0.454], [1.573, 5.681, 0.454], [4.718, 5.109, 2.27], [-1.573, 8.314, 2.27], [1.573, 5.109, 2.27], [1.573, 3.217, 2.27], [-4.718, 5.109, 2.27], [1.573, 8.314, 2.27], [-1.573, 5.109, 2.27], [-1.573, 3.217, 2.27], [3.145, 2.55, 3.178], [-3.145, 5.681, 3.178], [0.0, 2.55, 3.178], [0.0, 0.584, 3.178], [0.0, 7.647, 3.178], [0.0, 5.681, 3.178], [-3.145, 2.55, 3.178], [3.145, 5.681, 3.178], [0.0, 0.012, 4.994], [0.0, 8.314, 4.994], [3.145, 5.109, 4.994], [3.145, 3.217, 4.994], [-3.145, 5.109, 4.994], [-3.145, 3.217, 4.994], [0.0, 5.109, 4.994], [0.0, 3.217, 4.994], [-1.571, 7.647, 5.913], [-1.572, 5.686, 5.895], [1.573, 2.552, 5.913], [-4.716, 5.688, 5.888], [1.573, 7.651, 5.912], [1.573, 5.688, 5.883], [-1.572, 2.556, 5.911], [4.719, 5.689, 5.875], [4.726, 5.11, 7.673], [1.578, 5.112, 7.688], [-4.706, 5.114, 7.698], [-1.565, 5.113, 7.713], [1.578, 8.316, 7.732], [-1.563, 3.22, 7.728], [-1.563, 8.311, 7.739], [1.583, 3.216, 7.737], [-0.001, 0.603, 8.552], [3.159, 5.702, 8.546], [0.019, 5.688, 8.589], [-3.14, 5.683, 8.599], [0.014, 7.641, 8.663], [-3.136, 7.632, 8.66], [0.006, 2.567, 8.662], [3.154, 7.668, 8.655], [3.174, 5.1, 10.308], [-0.013, 10.2, 10.321], [0.05, 5.137, 10.405], [-3.144, 5.128, 10.43], [3.158, 3.221, 10.487], [0.028, 8.318, 10.497], [-3.115, 3.229, 10.483], [-0.001, 3.236, 10.501], [-4.752, 5.714, 11.237], [-1.543, 5.729, 11.237], [4.729, 5.646, 11.275], [1.64, 5.702, 11.271], [-1.562, 2.489, 11.414], [1.595, 2.596, 11.474], [-1.557, 7.697, 11.5], [1.597, 7.677, 11.484], [3.025, 5.427, 13.249], [-5.811, 5.371, 13.293], [-1.276, 5.057, 13.432], [-1.673, 2.62, 13.428], [-3.7, 3.228, 13.748], [1.111, 3.163, 13.864], [-1.48, 8.171, 13.944], [-3.53, 4.795, 15.676], [0.806, 4.709, 15.744], [4.921, 4.62, 15.843], [-1.392, 2.598, 15.906], [0.773, 7.735, 16.153], [2.828, 2.609, 16.277], [-1.337, 5.588, 16.699], [-5.604, 5.625, 16.729], [2.856, 5.615, 16.699], [0.78, 2.218, 18.522], [-1.321, 7.325, 18.489], [2.867, 7.335, 18.433], [-3.407, 5.178, 19.043], [0.752, 5.159, 19.07], [4.958, 5.184, 19.092], [2.874, 3.023, 19.592], [0.775, 8.157, 19.477], [-1.32, 3.045, 19.461], [-5.45, 4.505, 21.509], [-1.274, 4.539, 21.461], [2.894, 4.518, 21.568]]}}], "notes_on_the_results": {"notes": ["in 1 of its 2 cells the two crystals have mixed, so the interface isn't abrupt: the barrier there is that of the mixed layer found, and not of the contact's own crystal and face, and the interface energy includes the heat of that reaction, as far as this thin cell and short search let it go", "the search could add or remove atoms at the chemical potentials given, as if from a reservoir, and the interface energy includes what that gained; had the two crystals been their only source, with pure elements left over or the alloy's proportions shifted, the same cells would give 0.65 J/m², or less if those elements reacted in turn"]}, "run_times": ["structure search with the learned potential PET-MAD, 2 runs (193 to 195 atoms): 572 to 960 s each on 16 vCPUs (AMD EPYC, Intel Xeon).", "r²SCAN relaxation in our DFT code, 2 runs (193 to 195 atoms): 313 to 348 s each on 16 vCPUs (AMD EPYC).", "r²SCAN single point in our DFT code (195 atoms): 2,346 s on 16 vCPUs (Intel Xeon).", "r²SCAN single point in our DFT code (193 atoms): 449 s on 16 vCPUs (Intel Xeon)."]}